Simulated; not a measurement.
{"formula": "CuTeSe3", "space_group": "P-1", "property": "plasma frequency and Fermi velocity", "method": {"name": "r²SCAN+rVV10", "program": "The DFT code and BoltzTraP2 26.3.1", "known_error": "In our tests on 28 metals, its plasma frequencies missed the measured ones by 13% in the median and were mostly too high, most of all in the magnets Fe and FeSn, at 1.7 and 2.6 times the measured."}, "notes": ["BoltzTraP2 interpolated the bands from 9031 irreducible k-points. The sums over the Fermi surface are at 300 K, without spin–orbit coupling. The plasma frequency is Drude's, unscreened. All electrons are taken to have one mean free path λ, which isn't calculated. Correlations that make electrons heavier are left out."], "caution": "The crystal's structure or ground state is in some doubt; see the notes after the results.", "values": {"plasma_frequency_eV": 2.27, "rms_fermi_velocity_1e5_m_per_s": 3.83, "resistivity_times_mean_free_path_1e-16_ohm_m2": 42.6, "lowest_plasma_frequency_eV": 0.92, "highest_plasma_frequency_eV": 3.57, "resistivity_times_mean_free_path_along_best_axis_1e-16_ohm_m2": 20.0, "resistivity_times_mean_free_path_along_worst_axis_1e-16_ohm_m2": 147}, "structure": {"cell": {"a": 4.284, "b": 7.939, "c": 8.945, "alpha": 67, "beta": 76.2, "gamma": 88.45}, "sites": [["Cu", "2i", 0.24, 0.4946, 0.1801], ["Te", "2i", 0.0978, 0.09, 0.6699], ["Se", "2i", 0.1737, 0.385, 0.9611], ["Se", "2i", 0.3311, 0.1916, 0.3602], ["Se", "2i", 0.3069, 0.6737, 0.334]], "relaxed_in": "r²SCAN+rVV10", "starting_structure": "a calculated one from the Alexandria database"}, "ground_state": {"method": "r²SCAN+rVV10", "program": "dft", "energy_above_hull_meV_per_atom": 139, "magnetic_order": "none"}, "notes_on_the_results": {"notes": ["The plasma frequency is 3.57 eV at 4° from [111], 1.40 at 21° from the normal to the bc plane and 0.92 at 11° from [01−1], with a root mean square of 2.27. On their own k-mesh, these sums have 0.37 states per eV and atom at the Fermi level.", "The resistivity times λ is 20.0 × 10⁻¹⁶ Ω m² at 4° from [111], 73.6 at 20° from the normal to the bc plane and 147 at 11° from [01−1], with a harmonic mean of 42.6.", "The remaining notes are on the crystal's structure and ground state.", "Started from a learned potential's guess instead, DFT relaxes the crystal into another form, with space group C2/m and 25.26 Å³ per atom, which is 65 meV per atom lower, and which the energy above the hull doesn't count."]}, "run_times": {"this_property": ["r²SCAN+rVV10 single point with band energies, 16 runs (10 atoms, 200 k-points): from 20 s (bands at 320 k-points) to 64 s (bands at 1,505 k-points) on 16 vCPUs (AMD EPYC), summing to 11 min.", "BoltzTraP2, band interpolation and Boltzmann transport, 3 runs (10 atoms, 3 bands): from 2 s (151 irreducible k-points) to 4 s (1,102 irreducible k-points) on 4 vCPUs (Intel Xeon), summing to 8 s.", "BoltzTraP2, band interpolation and Boltzmann transport, 2 runs (10 atoms, 3 bands): 22 s (3,334 irreducible k-points) and 2.9 min (9,031 irreducible k-points) on 32 vCPUs.", "Together these used 4.7 vCPU-hours."]}}